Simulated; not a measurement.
{"formula": "Cs3PtH5", "space_group": "P4/mbm", "property": "lattice thermal conductivity", "of": {"temperature_K": 300}, "method": {"name": "harmonic phonons by finite displacements in r²SCAN", "program": "Our DFT code for the forces and phonopy 4.13 for the interpolation, with our own scripts for the force constants and sums", "known_error": "In our tests of r²SCAN, 11 of 136 crystals with a measured structure had an imaginary mode, and in 7 crystals whose lowest mode was at 20i to 73i cm⁻¹, VASP's lay within 9 cm⁻¹ of it."}, "notes": ["The values leave out spin–orbit coupling.", "The remaining notes are on the crystal's structure and ground state.", "The gap in r²SCAN is typically 20 to 30% too narrow, by our tests."], "caution": "Some of these results are doubtful; see the notes after them.", "values": {"conductivity_W_per_m_K": null}, "structure": {"cell": {"a": 8.142, "c": 6.247}, "sites": [["Cs", "2a", 0, 0, 0], ["Cs", "4h", 0.1839, 0.6839, 0.5], ["Pt", "2d", 0, 0.5, 0], ["H", "2b", 0, 0, 0.5], ["H", "8k", 0.3975, 0.8975, 0.1844]], "relaxed_in": "r²SCAN", "starting_structure": "a calculated one from the Materials Project"}, "ground_state": {"method": "r²SCAN", "program": "our DFT code", "energy_above_hull_meV_per_atom": 3, "magnetic_order": "none"}, "notes_on_the_results": {"notes": ["No conductivity was calculated, since the Boltzmann equation needs every phonon to be real.", "There are imaginary modes at 1 of the 6 wavevectors that were calculated. The lowest calculated mode is 11i cm⁻¹ at Z. It has 83% of its kinetic energy on Cs and 17% on Pt. Cs moves furthest. So the crystal would probably distort at 0 K, unless zero-point motion prevents it. Heat can make such a structure stable, which harmonic phonons can't show."]}, "run_times": {"this_property": ["Our DFT code, r²SCAN single point (18 atoms, 64 k-points): 17 s on 4 vCPUs (AMD EPYC).", "Our DFT code, r²SCAN single point, 42 runs: from 8 s (18 atoms, 64 k-points) to 25 s (36 atoms, 32 k-points) on 16 vCPUs (AMD EPYC), summing to 12 min.", "Our DFT code, r²SCAN DFPT permittivity and Born charges with their ground state (18 atoms, 24 k-points, further k-points of its own for the field's response): 16 s on 16 vCPUs (AMD EPYC).", "phonopy, phonon spectrum and thermal properties from given force constants (18 atoms): 3 s on 4 vCPUs (AMD EPYC).", "phonopy, phonon density of states from given force constants (18 atoms): 2 s on 4 vCPUs (AMD EPYC).", "Together these used 3.4 vCPU-hours."]}}